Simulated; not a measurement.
{"formula": "Ca2NbO4", "space_group": "Pbam", "property": "band gap", "method": {"name": "HSE06, without phonons or spin–orbit coupling, but for the values that name the coupling", "program": "dft", "known_error": "In our tests on 150 semiconductors to which it gave 1 to 4 eV, HSE06 missed the measured gap by 0.3 eV on average, and was up to about 1 eV too narrow in ionic ones."}, "notes": ["HSE06's band edges were sought on its k-mesh, at points where the ground state's bands lie at or near their edges, and where its own levels pointed to a narrower gap. So a place that symmetry doesn't fix is usually taken from those bands, and is only rough.", "Coordinates of k are in the reciprocal axes of the conventional cell."], "structure": {"cell": {"a": 5.793, "b": 9.715, "c": 6.298}, "sites": [["Ca", "4g", 0.078, 0.6792, 0], ["Ca", "4h", 0.0735, 0.6749, 0.5], ["Nb", "4e", 0, 0, 0.2292], ["O", "4g", 0.2463, 0.4497, 0], ["O", "4h", 0.2258, 0.955, 0.5], ["O", "8i", 0.1234, 0.1893, 0.2467]], "relaxed_in": "r²SCAN", "starting_structure": "a calculated one from the Alexandria database"}, "values": {"band_gap_eV": 1.87, "gap_type": "indirect, but nearly direct", "valence_top_at": "near k = (0.5, 0, 0.19)", "conduction_bottom_at": "near k = (0.4, 0, 0.5)", "least_direct_gap_eV": 1.89, "least_direct_gap_at": "near k = (0.44, 0, 0.5)", "band_gap_with_spin_orbit_eV": 1.87}, "ground_state": {"method": "r²SCAN", "program": "dft", "energy_above_hull_meV_per_atom": 71, "band_gap_eV": 0.96, "magnetic_order": "none"}, "notes_on_the_results": {"notes": ["Spin–orbit coupling doesn't change the gap in r²SCAN on this structure, and so is taken not to change HSE06's.", "The remaining notes are on the crystal's structure and ground state.", "The crystal's relaxation began in space group Pbam with 14 atoms in the primitive cell, and didn't keep that symmetry."]}, "run_times": {"this_property": ["HSE06 single point with band energies (28 atoms, 75 k-points, bands at 12 k-points): 2.9 min on 16 vCPUs (Intel Xeon).", "HSE06 single point with band energies (28 atoms, 75 k-points, bands at 12 k-points): 15 min on 16 vCPUs (Intel Xeon).", "r²SCAN+SOC single point with band energies (28 atoms, 48 k-points, with a search for the band edges over many further k-points): 30 s on 16 vCPUs (Intel Xeon).", "Together these used 5.0 vCPU-hours."]}}